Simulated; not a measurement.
{"formula": "SrTcN3", "space_group": "C2/c", "property": "band gap", "method": {"name": "HSE06, without phonons or spin–orbit coupling, but for the values that name the coupling", "program": "dft", "known_error": "In our tests on 150 semiconductors to which it gave 1 to 4 eV, HSE06 missed the measured gap by 0.3 eV on average, and was up to about 1 eV too narrow in ionic ones."}, "notes": ["HSE06's band edges were sought on its k-mesh, at points where the ground state's bands lie at or near their edges, and where its own levels pointed to a narrower gap. So a place that symmetry doesn't fix is usually taken from those bands, and is only rough.", "Coordinates of k are in the reciprocal axes of the conventional cell."], "values": {"band_gap_eV": 2.58, "gap_type": "indirect, but nearly direct", "valence_top_at": "near k = (0.9, 0, 0.15)", "conduction_bottom_at": "near k = (0.18, 0, −0.17)", "least_direct_gap_eV": 2.61, "least_direct_gap_at": "near k = (0.91, 0, 0.13)", "band_gap_with_spin_orbit_eV": 2.57}, "structure": {"cell": {"a": 10.83, "b": 10.435, "c": 6.08, "beta": 105.27}, "sites": [["Sr", "4e", 0, 0.0927, 0.25], ["Sr", "4e", 0, 0.6723, 0.25], ["Tc", "8f", 0.2115, 0.4124, 0.257], ["N", "8f", 0.1235, 0.1099, 0.6671], ["N", "8f", 0.1378, 0.2703, 0.1662], ["N", "8f", 0.1542, 0.4759, 0.5067]], "relaxed_in": "r²SCAN", "starting_structure": "a calculated one from the Materials Project"}, "ground_state": {"method": "r²SCAN", "program": "dft", "energy_above_hull_meV_per_atom": 84, "band_gap_eV": 1.91, "magnetic_order": "none"}, "notes_on_the_results": {"notes": ["The gap with spin–orbit coupling is HSE06's, less the 0.01 eV that the coupling takes from the gap in r²SCAN on this structure."]}, "run_times": {"this_property": ["HSE06 single point with band energies (20 atoms, 36 k-points, bands at 9 k-points): 26 s on 16 vCPUs (AMD EPYC).", "r²SCAN+SOC single point with band energies (20 atoms, 30 k-points, with a search for the band edges over many further k-points): 14 s on 16 vCPUs (AMD EPYC).", "Together these used 11 vCPU-minutes.", "Of these, the runs added for a study of the band edges with spin–orbit coupling (methods run: r²SCAN+SOC) used 3.7 vCPU-minutes.", "A calculation may also rest on runs that weren't added for it."]}}